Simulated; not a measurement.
{"formula": "GeO2", "crystal": "rutile GeO2", "space_group": "P4_2/mnm", "property": "how much a point defect lowers the lattice thermal conductivity", "of": {"defect": "Sb on Ge's site", "site": "2a (0, 0, 0)", "charge": 1, "unpaired_electrons": 0, "guest's_distance_from_that_site_in_r²SCAN_Å": 0.0, "masses_amu": {"Sb": 121.8, "Ge": 72.6}, "1e20_per_cm3_as_percent_of_the_atoms": 0.094}, "series": ["Defects on Ge's site in rutile GeO2, at a charge of +1, as scatterers of heat", "Sb on Ge's site in rutile GeO2, at each charge, as a scatterer of heat", "Sb on Ge's site in different crystals, at a charge of +1, as a scatterer of heat"], "method": {"programs": "VASP 6.6.1 for the forces, phono3py 4.13 for three-phonon scattering and the Boltzmann equation, FourPhonon 1.3 for four-phonon scattering, and our own scripts for the sum over the three lowest branches, isotope scattering (by Tamura's formula), relaxations, force constants and T-matrix", "steps": ["The defect's spin and starting structure were taken from a separate search of ours in VASP, among several structures. By that search's energies in r²SCAN, set against HSE06's band edges, this is its stable charge for Fermi levels from 0 to 3.73 eV above the valence-band top, in a gap of 3.76 eV.", "It was relaxed in r²SCAN in supercells of 72 and 192 sites, and from r²SCAN's structure in HSE06 and in PBEsol in 72, each at that method's own lattice constants, in a uniform background charge. Its distances and stretching constants are given for the large supercell in r²SCAN, and for the small one in the other two.", "In each of those, force constants were calculated for the guest and its first neighbours, and for any far-moved or spin-bearing atoms and their neighbours, by moves of ±0.02 Å, with symmetry used for equivalent atoms. In r²SCAN's small supercell that was done for the nearest 9 atoms, out to about the second neighbours, and every method takes the outer ones' part from there. HSE06 and PBEsol take the change from the small supercell to the large one from r²SCAN. Further out, to about 8 Å, the change in the force constants comes from the defect's strain and the pure crystal's third-order constants.", "Each phonon's rate of scattering is the T-matrix's, which holds to all orders for one defect in an endless crystal (after Mingo and others, 2010). It's averaged over the defect's orientations, multiplied by the concentration, and added to the phonon's other rates. A rate that is given for a frequency is a weighted mean over the phonons within about 12% of it, each scaled to it as the fourth power (or within about 20% and as the square, for the pure crystal's). So near a sharp resonance it can be far from the rate at that very frequency. Mass and bonds interfere, so their separate parts don't add up to the whole. A resonance here is a frequency at which one scattering channel's phase shift rises through an odd multiple of π/2, where that channel scatters as strongly as it can. It may be sharp or very broad, and is counted only if the shift goes on by at least 0.1π before it falls back. The shifts are found with the crystal's spectrum smoothed over about 0.2% of its highest frequency, so a resonance that needs a sharper feature of that spectrum, such as a flat band's edge, isn't counted. In 200 tests on coarser grids of frequencies and wavevectors, 96% gave the same result within 3%. In the others the lowest resonance moved by up to 60%, or was found on only one grid.", "The pure crystal was relaxed in each method, at 0 K and with no thermal expansion. HSE06's was relaxed in r²SCAN with the hybrid's change in the forces and stress added, as found in a supercell of 72 atoms.", "Its harmonic force constants come from moving each atom by ±0.02 Å, in r²SCAN in a supercell of 192 atoms. HSE06's and PBEsol's are those, plus the method's own difference from r²SCAN in 72 atoms. Each supercell has one k-point, away from Γ, and a cutoff of 420 eV. The host's Ge has its d shell in the PAW core. The dipoles' long-range part has VASP's Born charges in PBEsol, and the electronic permittivity in r²SCAN from our DFT code. It's multiplied by 1.07 in HSE06 and 0.89 in PBEsol, as fitted to their distant force constants.", "Its third- and fourth-order constants were fitted to the forces in small, randomly shaken supercells, in r²SCAN and in PBEsol. HSE06 has no fit of its own. It takes r²SCAN's, with the third order multiplied by 0.98, the ratio of the two methods' cubic forces in one shaken supercell.", "The conductivity is the lattice's alone, with three-phonon, four-phonon and natural isotope scattering, and is a mean over directions unless one is named. Relaxation times were summed over a mesh of 5,625 wavevectors, except in the three lowest branches, which our own script summed over 6,000 distinct ones that crowd towards Γ. There the three- and four-phonon rates are interpolated, with the three-phonon ones near Γ calculated on meshes two and four times as fine. For longer waves than were calculated, both are taken to fall as the square of the frequency. What the full solution of the Boltzmann equation adds to the relaxation times' result was taken from a mesh of 1,053 wavevectors, and the tunnelling between branches was added."], "known_error": "This method missed our pass mark against measurements at 300 K. For 11 impurities that give few free carriers, r²SCAN's added thermal resistivity is typically off by a factor of 1.6, either way, where the mark was 1.5. The worst three are off by 2.5 to 3, and the conductivity itself typically by 22%. Of 21 pairs of their samples that differ clearly, 15 are in the right order. A twelfth impurity gave no result. No oxide is in that check. It's much worse for dopants that give free carriers. For five in Si, 3C-SiC and GaN, the measured added resistivity is typically four times r²SCAN's, and can be far more, probably because the carriers' own scattering is left out. So these values aren't those of a crystal with that many free carriers. The change in the force constants is cut off beyond the nearest atoms, in every method alike. Against r²SCAN's own forces for a frozen sound wave, on ten dopants, that put the bonds' part of the scattering off by about 10% in the middle of the acoustic band, and by a typical factor of 1.5 (2.7 at worst) at the lowest frequencies tested, either way. Against published calculations of 12 defects, r²SCAN's added resistivity is within 40% for nine. For three shallow dopants it's about two to four times smaller than theirs, which we haven't explained."}, "results": {"r²SCAN": {"mean_conductivity_at_300_K_without_free_carriers_W_per_m_K": {"pure": 53.2, "1e17 per cm³": 53.2, "1e18 per cm³": 53.1, "1e19 per cm³": 52.6, "1e20 per cm³": 48.2, "1e21 per cm³": 32.1}, "defects_per_cm3_that_lower_it_by": {"a tenth": 1.1e+20, "half": "over 1e21"}, "with_1e20_defects_per_cm3": {"fall_at_300_K_percent": 9.4, "added_thermal_resistivity_at_300_K_m_K_per_kW": 2.0, "conductivity_at_300_K_with_part_of_the_scattering_W_per_m_K": {"the change of mass alone": 48.4, "the change of the bonds alone": 50.9}, "other_conductivities_W_per_m_K": {"across c, at 300 K": {"pure": 44.8, "with_defects": 40.6}, "along c, at 300 K": {"pure": 69.9, "with_defects": 63.4}, "at 200 K": {"pure": 94.8, "with_defects": 80.3}, "at 400 K": {"pure": 36.8, "with_defects": 34.4}, "at 600 K": {"pure": 22.9, "with_defects": 21.9}, "with boundaries that limit free paths to 20 nm, at 300 K": {"pure": 15.3, "with_defects": 14.4}, "with boundaries that limit free paths to 100 nm, at 300 K": {"pure": 28.5, "with_defects": 25.7}, "with boundaries that limit free paths to 1000 nm, at 300 K": {"pure": 43.2, "with_defects": 38.7}}, "below_which_half_of_the_heat_is_carried_by_relaxation_times_at_300_K": {"frequency_THz": {"pure": 4.1}, "free_path_nm": {"pure": 68}}, "mean_scattering_rates_of_phonons_at_300_K_per_ns": {"1.5 THz": {"by_the_defects": 0.14, "by_their_mass_alone": 0.079, "by_their_bonds_alone": 0.065, "in_the_pure_crystal": 12}, "2 THz": {"by_the_defects": 0.44, "by_their_mass_alone": 0.28, "by_their_bonds_alone": 0.18, "in_the_pure_crystal": 22}, "3 THz": {"by_the_defects": 2.7, "by_their_mass_alone": 2.2, "by_their_bonds_alone": 0.85, "in_the_pure_crystal": 47}, "4 THz": {"by_the_defects": 27, "by_their_mass_alone": 18, "by_their_bonds_alone": 3.9, "in_the_pure_crystal": 77}, "6 THz": {"by_the_defects": 29, "by_their_mass_alone": 28, "by_their_bonds_alone": 16, "in_the_pure_crystal": 200}, "8 THz": {"by_the_defects": 23, "by_their_mass_alone": 17, "by_their_bonds_alone": 23, "in_the_pure_crystal": 260}}}, "lowest_resonance": {"frequency_THz": 4.9}, "the_guest's_neighbours": [{"to": "4 O", "distance_Å": 1.96, "stretching_constant_eV_per_Å2": 14.6}, {"to": "2 O", "distance_Å": 1.96, "stretching_constant_eV_per_Å2": 13.3}], "Ge's_neighbours_in_the_pure_crystal": [{"to": "4 O", "distance_Å": 1.89, "stretching_constant_eV_per_Å2": 8.7}, {"to": "2 O", "distance_Å": 1.91, "stretching_constant_eV_per_Å2": 6.1}], "principal_stiffnesses_against_moving_that_atom_alone_eV_per_Å2": {"Sb": [34.6, 40.2, 56.0], "Ge in the pure crystal": [23.8, 25.5, 39.6]}}, "HSE06": {"mean_conductivity_at_300_K_without_free_carriers_W_per_m_K": {"pure": 51.7, "1e17 per cm³": 51.7, "1e18 per cm³": 51.6, "1e19 per cm³": 51.1, "1e20 per cm³": 47.3, "1e21 per cm³": 32.0}, "defects_per_cm3_that_lower_it_by": {"a tenth": 1.2e+20, "half": "over 1e21"}, "with_1e20_defects_per_cm3": {"fall_at_300_K_percent": 8.5, "added_thermal_resistivity_at_300_K_m_K_per_kW": 1.8, "conductivity_at_300_K_with_part_of_the_scattering_W_per_m_K": {"the change of mass alone": 47.2, "the change of the bonds alone": 49.6}, "other_conductivities_W_per_m_K": {"across c, at 300 K": {"pure": 43.1, "with_defects": 39.5}, "along c, at 300 K": {"pure": 68.7, "with_defects": 62.8}, "at 200 K": {"pure": 91.6, "with_defects": 78.8}, "at 400 K": {"pure": 35.8, "with_defects": 33.7}, "at 600 K": {"pure": 22.4, "with_defects": 21.6}, "with boundaries that limit free paths to 20 nm, at 300 K": {"pure": 15.3, "with_defects": 14.4}, "with boundaries that limit free paths to 100 nm, at 300 K": {"pure": 27.9, "with_defects": 25.5}, "with boundaries that limit free paths to 1000 nm, at 300 K": {"pure": 42.1, "with_defects": 38.1}}, "below_which_half_of_the_heat_is_carried_by_relaxation_times_at_300_K": {"frequency_THz": {"pure": 4.1}, "free_path_nm": {"pure": 66}}, "mean_scattering_rates_of_phonons_at_300_K_per_ns": {"1.5 THz": {"by_the_defects": 0.13, "by_their_mass_alone": 0.08, "by_their_bonds_alone": 0.059, "in_the_pure_crystal": 13}, "2 THz": {"by_the_defects": 0.41, "by_their_mass_alone": 0.28, "by_their_bonds_alone": 0.17, "in_the_pure_crystal": 22}, "3 THz": {"by_the_defects": 2.5, "by_their_mass_alone": 2.3, "by_their_bonds_alone": 0.85, "in_the_pure_crystal": 49}, "4 THz": {"by_the_defects": 22, "by_their_mass_alone": 19, "by_their_bonds_alone": 3.7, "in_the_pure_crystal": 82}, "6 THz": {"by_the_defects": 27, "by_their_mass_alone": 28, "by_their_bonds_alone": 15, "in_the_pure_crystal": 220}, "8 THz": {"by_the_defects": 22, "by_their_mass_alone": 16, "by_their_bonds_alone": 23, "in_the_pure_crystal": 270}}}, "lowest_resonance": {"frequency_THz": 4.9}, "the_guest's_neighbours": [{"to": "4 O", "distance_Å": 1.94, "stretching_constant_eV_per_Å2": 15.5}, {"to": "2 O", "distance_Å": 1.95, "stretching_constant_eV_per_Å2": 13.1}], "Ge's_neighbours_in_the_pure_crystal": [{"to": "4 O", "distance_Å": 1.88, "stretching_constant_eV_per_Å2": 8.5}, {"to": "2 O", "distance_Å": 1.91, "stretching_constant_eV_per_Å2": 5.4}], "principal_stiffnesses_against_moving_that_atom_alone_eV_per_Å2": {"Sb": [36.1, 40.8, 58.3], "Ge in the pure crystal": [23.2, 25.6, 39.7]}}, "PBEsol": {"mean_conductivity_at_300_K_without_free_carriers_W_per_m_K": {"pure": 44.9, "1e17 per cm³": 44.9, "1e18 per cm³": 44.8, "1e19 per cm³": 44.4, "1e20 per cm³": 40.8, "1e21 per cm³": 27.3}, "defects_per_cm3_that_lower_it_by": {"a tenth": 1.1e+20, "half": "over 1e21"}, "with_1e20_defects_per_cm3": {"fall_at_300_K_percent": 9.1, "added_thermal_resistivity_at_300_K_m_K_per_kW": 2.2, "conductivity_at_300_K_with_part_of_the_scattering_W_per_m_K": {"the change of mass alone": 41.1, "the change of the bonds alone": 42.9}, "other_conductivities_W_per_m_K": {"across c, at 300 K": {"pure": 37.7, "with_defects": 34.3}, "along c, at 300 K": {"pure": 59.1, "with_defects": 53.8}, "at 200 K": {"pure": 78.8, "with_defects": 67.1}, "at 400 K": {"pure": 31.2, "with_defects": 29.2}, "at 600 K": {"pure": 19.5, "with_defects": 18.7}, "with boundaries that limit free paths to 20 nm, at 300 K": {"pure": 13.9, "with_defects": 13.1}, "with boundaries that limit free paths to 100 nm, at 300 K": {"pure": 25.1, "with_defects": 22.8}, "with boundaries that limit free paths to 1000 nm, at 300 K": {"pure": 37.1, "with_defects": 33.4}}, "below_which_half_of_the_heat_is_carried_by_relaxation_times_at_300_K": {"frequency_THz": {"pure": 4.0}, "free_path_nm": {"pure": 59}}, "mean_scattering_rates_of_phonons_at_300_K_per_ns": {"1.5 THz": {"by_the_defects": 0.18, "by_their_mass_alone": 0.099, "by_their_bonds_alone": 0.081, "in_the_pure_crystal": 17}, "2 THz": {"by_the_defects": 0.56, "by_their_mass_alone": 0.36, "by_their_bonds_alone": 0.21, "in_the_pure_crystal": 29}, "3 THz": {"by_the_defects": 3.8, "by_their_mass_alone": 3.2, "by_their_bonds_alone": 1.1, "in_the_pure_crystal": 55}, "4 THz": {"by_the_defects": 41, "by_their_mass_alone": 27, "by_their_bonds_alone": 5.2, "in_the_pure_crystal": 94}, "6 THz": {"by_the_defects": 26, "by_their_mass_alone": 23, "by_their_bonds_alone": 16, "in_the_pure_crystal": 220}, "8 THz": {"by_the_defects": 31, "by_their_mass_alone": 13, "by_their_bonds_alone": 26, "in_the_pure_crystal": 240}}}, "lowest_resonance": {"frequency_THz": 4.4}, "the_guest's_neighbours": [{"to": "4 O", "distance_Å": 1.97, "stretching_constant_eV_per_Å2": 13.9}, {"to": "2 O", "distance_Å": 1.97, "stretching_constant_eV_per_Å2": 12.0}], "Ge's_neighbours_in_the_pure_crystal": [{"to": "4 O", "distance_Å": 1.9, "stretching_constant_eV_per_Å2": 8.0}, {"to": "2 O", "distance_Å": 1.93, "stretching_constant_eV_per_Å2": 5.4}], "principal_stiffnesses_against_moving_that_atom_alone_eV_per_Å2": {"Sb": [31.7, 36.9, 51.9], "Ge in the pure crystal": [21.4, 23.1, 36.2]}}}, "agreement": "At 300 K, 1e20 of these defects per cm³ lower the mean conductivity by 9.4% in r²SCAN, 8.5% in HSE06 and 9.1% in PBEsol. So the methods roughly agree on the added resistivity, whose largest value is 1.24 times the smallest. Beside that of the Ge that it replaces, the guest's mean stiffness is 47% higher in r²SCAN, 53% higher in HSE06 and 50% higher in PBEsol. In every method the change of mass alone scatters more than that of the bonds. The lowest resonance is at 4.9 THz in r²SCAN, 4.9 THz in HSE06 and 4.4 THz in PBEsol.", "structure": {"host": {"cell_in_Å": {"r²SCAN": {"a": 4.421, "c": 2.888}, "HSE06": {"a": 4.417, "c": 2.879}, "PBEsol": {"a": 4.449, "c": 2.909}}, "sites_in_r²SCAN": [["Ge", "2a", 0.0, 0.0, 0.0], ["O", "4f", 0.3057, 0.3057, 0.0]], "starting_structure": "a measured one from the Crystallography Open Database"}, "the_guest's_place_in_r²SCAN_as_fractions_of_the_cell": [0.0, 0.0, 0.0], "nearby_atoms_in_r²SCAN_in_Å_from_the_guest_with_x_along_a_and_y_in_the_plane_of_a_and_b": [["Sb", 0.0, 0.0, 0.0], ["O", 1.38, 1.38, 0.0], ["O", 0.88, -0.88, 1.51], ["O", -1.38, -1.38, 0.0], ["O", -0.88, 0.88, 1.51], ["O", 0.88, -0.88, -1.51], ["O", -0.88, 0.88, -1.51], ["Ge", 0.0, 0.0, 2.96], ["Ge", 0.0, 0.0, -2.96]]}, "notes": {"on all the methods": ["These values are for this defect alone, spread at random, with no clusters or precipitates. The higher concentrations may be far more than the crystal can dissolve.", "A charged defect comes with free carriers or with other defects that balance its charge, and their own scattering is left out, as is any heat that carriers conduct. For a shallow dopant, the free carriers can scatter more than the dopant does.", "The charge's pull on the ions is included only within the supercell. In 16 tests in r²SCAN, carrying it on to 11 Å by Coulomb's law typically raised the added resistivity by about 10% (from −4 to +21%), so it's probably a little low here, unless other charges screen that pull. The rates at the lowest frequencies typically rose by half, and at most nearly threefold, while some others fell. In 56 more tests it moved the lowest resonance by over 10% in about a tenth, and at most by a factor of two.", "Spin–orbit coupling is left out.", "In r²SCAN, the added resistivity at 1e20 per cm³ changes by 1.3% without the finest mesh of wavevectors, by relaxation times, and by 0.13% if the second neighbours' own force constants come from the strain alone.", "The pure crystal's own force constants and scattering rates were calculated once beforehand, in 280 core-hours, which the runs below leave out.", "VASP prints its BRMIX warning once in a charged cell's first, rough run, since that starts from neutral atoms' density. That one is harmless."]}, "run_times": ["r²SCAN relaxation in VASP (72 atoms): 189 s on 16 vCPUs (AMD EPYC).", "r²SCAN force constants in VASP (72 atoms): 1,005 s on 16 vCPUs (AMD EPYC).", "the change in the force constants, and the supercell's stability, 4 runs: 2 s each on 4 vCPUs (AMD EPYC).", "r²SCAN relaxation in VASP (192 atoms): 717 s on 32 vCPUs (Intel Xeon).", "r²SCAN force constants in VASP, 3 runs (192 atoms): 1,115 to 2,321 s each on 32 vCPUs (AMD EPYC, Intel Xeon).", "the T-matrix, and the Boltzmann equation in phono3py, 3 runs: 164 to 237 s each on 16 vCPUs (AMD EPYC, Intel Xeon).", "the scattering's phase shifts, for any resonances, 3 runs: 63 to 72 s each on 16 vCPUs (AMD EPYC, Intel Xeon).", "HSE06 relaxation in VASP (72 atoms): 467 s on 16 vCPUs (Intel Xeon).", "HSE06 force constants in VASP (72 atoms): 3,116 s on 16 vCPUs (Intel Xeon).", "PBEsol relaxation in VASP (72 atoms): 55 s on 16 vCPUs (AMD EPYC).", "PBEsol force constants in VASP (72 atoms): 348 s on 16 vCPUs (AMD EPYC)."]}